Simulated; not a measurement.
{"formula": "Ba2In2O5", "space_group": "C2/m", "property": "lattice thermal conductivity", "of": {"temperature_K": 600}, "method": {"name": "the phonons' Boltzmann equation with three-phonon, four-phonon and isotope scattering, and wave-like tunnelling between branches, on forces from r²SCAN", "program": "The DFT code, phono3py 4.13 and FourPhonon 1.3, with our own scripts for the force constants", "known_error": "In our tests near 300 K, some in PBEsol, crystals that were too anharmonic for this method or had imaginary modes came out at 0.3 to 4 times the measured value."}, "notes": ["The crystal is taken as perfectly ordered, and any mixing of its elements on one kind of site, as in a solid solution, would usually lower the conductivity, and greatly if their masses differ widely.", "Wavevectors q are in the reciprocal axes of the conventional cell.", "The remaining notes are on the crystal's structure and ground state.", "The gap of an oxide of Zn, Cd, In or tetravalent Sn in r²SCAN is often half the real one."], "caution": "Some of these results are doubtful; see the notes after them.", "structure": {"cell": {"a": 11.829, "b": 4.347, "c": 6.357, "beta": 108.98}, "sites": [["Ba", "4i", 0.3905, 0, 0.6743], ["In", "4i", 0.1463, 0, 0.8779], ["O", "2a", 0, 0, 0], ["O", "4i", 0.1527, 0, 0.561], ["O", "4i", 0.3348, 0, 0.0669]], "relaxed_in": "r²SCAN", "starting_structure": "a calculated one from the Alexandria database"}, "values": {"conductivity_W_per_m_K": null}, "ground_state": {"method": "r²SCAN", "program": "dft", "energy_above_hull_meV_per_atom": 65, "magnetic_order": "none"}, "notes_on_the_results": {"notes": ["The conductivity isn't settled, since at 600 K the calculated widths of its phonons are on average 9.2% of their frequencies, and we trust this perturbation theory only up to 8%. The fitted force constants give no imaginary phonon.", "The solution itself came to 1.68 W/(m K), as a mean over directions. That and the figures below may be far off, and count as no values. In our tests, crystals that were too anharmonic mostly came out at 0.4 to 0.9 times their measured conductivities, but CuI at 4 times. The force constants were fitted to the forces in 158 randomly displaced supercells, with Born charges found by perturbation theory with r²SCAN.", "By direction, the solution came to 1.63 W/(m K) along a, 1.97 along b and 1.57 along c, and its principal values are 1.33, 1.73 and 1.97. The lowest lies 31° from the normal to a and b.", "The heat capacity is 2.31 MJ/(m³ K). In displacements as large as classical thermal motion's, the cubic forces are 27% of the harmonic ones. The strongest bonds set that figure, which says little of a loosely held atom. Over all the modes, most of which carry little heat, the phonons' widths are on average 9.2% of their frequencies. Four-phonon collisions make 15% of the scattering of those that carry the heat.", "Half of the heat is carried by phonons below 47 cm⁻¹, and nine tenths below 265, in a spectrum that reaches 631. Half is carried by free paths of over 6.7 nm, in modes that hold 1.2% of the heat capacity. Half is carried by phonons that are faster than 2.3 km/s, and half by those that live longer than 2.8 ps. These medians follow whichever modes still carry the heat, so more scattering can raise them.", "By frequency, in steps of 50 cm⁻¹ from zero, the shares of the heat are 52, 24, 7, 4, 2, 2, 2 and 2%, with 5% above 400. By branch, counted from the lowest at each wavevector, the first 6 carry 25, 22, 22, 5, 2 and 2%, and the other 21 together 23%.", "These are the 8 modes with the largest shares of the heat on this mesh of 1,170 wavevectors, each with its number of equivalent wavevectors, its frequency, speed and lifetime, and their joint share: branch 1 at q = (0, 1/13, 0), ×2, 16 cm⁻¹, 2.6 km/s, 59 ps, 2.8%; branch 3 at q = (1/5, 0, −1/9), ×2, 33 cm⁻¹, 4.7 km/s, 17 ps, 2.5%; branch 3 at q = (1/5, 1/13, −1/9), ×4, 46 cm⁻¹, 4.7 km/s, 8.6 ps, 2.2%; branch 2 at q = (1/5, 0, −1/9), ×2, 19 cm⁻¹, 2.6 km/s, 46 ps, 2.1%; branch 3 at q = (0, 0, 1/9), ×2, 25 cm⁻¹, 4.1 km/s, 18 ps, 2.1%; branch 3 at q = (0, 1/13, 0), ×2, 32 cm⁻¹, 5.3 km/s, 10 ps, 2.0%; branch 3 at q = (1/5, 0, 0), ×2, 26 cm⁻¹, 4.5 km/s, 14 ps, 1.9%; branch 2 at q = (0, 1/13, 1/9), ×4, 22 cm⁻¹, 2.6 km/s, 20 ps, 1.5%. The modes nearest Γ also stand for the longer waves that the mesh misses, so their shares, and those of the lowest frequencies, depend on the mesh.", "It would be 13% higher without four-phonon scattering, the same with one isotope of each element, and the same by relaxation times. Tunnelling between modes gives 27% of it, or 0.46 W/(m K), which is left out of the shares of the heat above. Our own correction for the longest sound waves, which phono3py's mesh samples poorly, gives 9% of the conductivity. In grains of 100 nm, whose walls scatter every phonon, it is 1.47 W/(m K), or 88% as much. That includes 0.46 W/(m K) of tunnelling, which was calculated again with the walls' scattering added to the modes' widths. Of the heat in those grains, tunnelling aside, half is carried below 56 cm⁻¹ and nine tenths below 312, and the lowest three branches carry 63%. With tunnelling, the conductivity within such a grain is 1.42 W/(m K) along a, 1.74 along b and 1.35 along c. Tunnelling isn't calculated again for the mean values without four-phonon scattering and with one isotope of each element, but is held at 0.46 W/(m K).", "By the fitted force constants, the lowest optical mode at Γ is 84 cm⁻¹, moving the atoms mostly along b, with 94% of its kinetic energy on Ba; and the lowest mode of the waves that double the cell, at q = (1/2, 1/2, 1/2), is 46 cm⁻¹, with 66% of its kinetic energy on Ba, 20% on In and 14% on O. A mode can be low because its atoms are heavy, so these shares needn't show which atom is held most loosely.", "At 600 K its phonons are strongly damped. Heat then also shifts their frequencies, which is left out, and can change the value by a third or more.", "A separate calculation of its harmonic spectrum, by frozen waves, found no imaginary mode at its own wavevectors.", "The remaining notes are on the crystal's structure and ground state.", "Another structure of this formula, one from the Materials Project in space group Ima2, lies 63 meV per atom below the crystal."]}, "run_times": {"this_property": ["Drawing of randomly displaced supercells: 1 s on 4 vCPUs (Intel Xeon).", "r²SCAN single point, 152 runs: from 6 s (27 atoms, 4 k-points) to 23 s (36 atoms, 2×2×2 k-mesh) on 4 vCPUs (AMD EPYC), summing to 32 min.", "r²SCAN single point, 10 runs (45 atoms): from 8 s (2×2×2 k-mesh) to 12 s (12 k-points) on 16 vCPUs (AMD EPYC), summing to 93 s.", "r²SCAN DFPT permittivity and Born charges with their ground state (9 atoms, 100 k-points, further k-points of its own for the field's response): 19 s on 16 vCPUs (AMD EPYC).", "phono3py and FourPhonon, phonon Boltzmann transport with three-phonon scattering and randomly sampled four-phonon processes, after a fit of force constants to given forces (9 atoms, 1,170 three-phonon q-points): 6.0 min on 16 vCPUs (AMD EPYC).", "Together these used 4.2 vCPU-hours."]}}